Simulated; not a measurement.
{"property": "how strain changes a point defect's energies", "host": "rock-salt TiN", "formula": "TiN", "defect": "Fe on a site of Ti", "symbol": "Fe_Ti", "method": "Plane-wave PAW DFT, in a supercell of 128 sites with 6×6×6 k-points, Methfessel–Paxton smearing of 0.2 eV and the defect's own symmetry, at 0 K and without vibrations, dispersion or spin–orbit coupling. It started on that site and was rattled and relaxed, and no other site was searched. PBEsol relaxed the atoms to 0.005 eV/Å without strain, and to 0.01 at each strain of the series. r²SCAN and RPBE each moved the atoms again, without strain. Each method has its own lattice and elastic constants, and its cutoff's middle is 510 eV in PBEsol, 570 eV in r²SCAN and 510 eV in RPBE. Each relaxed cell was searched for lower electronic states of that symmetry. A strained one starts from the unstrained structure and magnetic order, so another form may come lower under strain. Dipoles come from the stress less the perfect supercell's, averaged over the defect's own symmetry.", "known_error": "On about 4×4×4 k-points the main method (PBEsol, or RPBE in Fe, Co and Ni) missed 63 measured volumes of solutes and vacancies in elemental metals by just over 25% of their mean size on average, with every clear sign right, which narrowly fails a mark that was set beforehand. It was worst in iron and for both vacancies that were checked, whose contractions came out about twice the measured ones. No compound was checked. The series' departures from straight lines depend on the k-mesh, and are unsure.", "definitions": "Strain and stress are positive in tension. The conventional cell's a lies along x and its b in the plane of x and y, and tensors are listed as xx, yy, zz, yz, xz and xy. The elastic dipole is minus the formation energy's slope in the strain, with the atoms' chemical potentials fixed. The relaxation volume is that energy's slope in the pressure, where 1 Å³ is 6.24 meV/GPa. It's the crystal's change of volume at a fixed number of sites. An atom's listed neighbours are only its nearest, and may leave out bonds that are over about a tenth longer. Under biaxial strain the crystal is a film on the named plane with a free face, and under uniaxial stress a bar along the named direction with free sides, both by linear elasticity.", "notes": [], "host_crystal": {"space_group": "Fm-3m", "a_b_c_Å": {"PBEsol": [4.204, 4.204, 4.204], "r²SCAN": [4.232, 4.232, 4.232], "RPBE": [4.274, 4.274, 4.274]}, "volume_per_atom_Å3": {"PBEsol": 9.29, "r²SCAN": 9.47, "RPBE": 9.76}, "bulk_modulus_GPa": {"PBEsol": 301, "r²SCAN": 296, "RPBE": 262}, "elastic_constants_in_PBEsol_GPa": {"C11": 644, "C12": 129, "C44": 173}}, "structure_in_PBEsol": {"point_group_within_0.04_Å": "m-3m", "in_words": "One Fe has 6 N at 2.14 Å, and lies on a site of Ti, which in the perfect crystal has 6 neighbours at a mean 2.10 Å. The largest moments, in μB, are 2.83 on Fe.", "nearest_atoms_Å": ["Fe 0.00 0.00 0.00", "N 2.14 0.00 0.00", "N 0.00 0.00 -2.14", "N 0.00 0.00 2.14", "N 0.00 -2.14 0.00", "N 0.00 2.14 0.00", "N -2.14 0.00 0.00"]}, "change_in_the_cell's_moment_μB": {"PBEsol": 3.2, "r²SCAN": 3.6, "RPBE": 3.3}, "guest's_moment_μB": {"PBEsol": 2.8, "r²SCAN": 3.3, "RPBE": 3.0}, "Bader_charges_and_volumes_in_PBEsol": "Fe +1.05 e and 8.7 Å³; the perfect host's N -1.73 e and 10.8 Å³; the perfect host's Ti +1.73 e and 7.8 Å³", "elastic_dipole_eV": {"PBEsol": [-1.1, -1.1, -1.1, 0.0, 0.0, 0.0], "r²SCAN": [-0.3, -0.3, -0.3, 0.0, 0.0, 0.0], "RPBE": [-0.3, -0.3, -0.3, 0.0, 0.0, 0.0]}, "relaxation_volume_Å3": {"PBEsol": -0.6, "r²SCAN": -0.2, "RPBE": -0.2}, "slopes_of_the_formation_energy": {"meV_per_%_of_biaxial_strain": {"(0 0 1)": {"PBEsol": 17, "r²SCAN": 5, "RPBE": 5}}, "meV_per_%_of_strain_under_uniaxial_stress": {"[1 0 0]": {"PBEsol": 7, "r²SCAN": 2, "RPBE": 2}}}, "agreement_of_the_methods": "Each of the defect's volumes and slopes has 3 methods. Of the 1 that aren't close to zero, they agree on every sign, and their range is a median 72% of the largest size.", "series_in_PBEsol": {"hydrostatic_pressure": {"volume_change_%": [-1.5, 0.0, 1.5], "pressure_GPa": [4.67, 0.0, -4.36], "defect": {"change_in_formation_energy_meV": [-18, 0, 15], "mean_distance_from_Fe_to_its_6_nearest_N_Å": [2.123, 2.136, 2.148]}}, "biaxial_strain_on_(0 0 1)": {"strain_%": [-2.0, -1.0, 0.0, 1.0, 2.0], "stress_GPa": [-16.43, -7.69, 0.0, 6.76, 12.67], "volume_change_per_unit_strain": 1.6, "defect": {"change_in_formation_energy_meV": [-62, -23, 0, 12, 11], "mean_distance_from_Fe_to_its_6_nearest_N_Å": [2.109, 2.123, 2.136, 2.149, 2.163]}}, "uniaxial_stress_along_[1 0 0]": {"strain_%": [-1.0, 0.0, 1.0], "stress_GPa": [-6.35, 0.0, 5.67], "volume_change_per_unit_strain": 0.67, "defect": {"change_in_formation_energy_meV": [-10, 0, 4], "mean_distance_from_Fe_to_its_6_nearest_N_Å": [2.13, 2.136, 2.141]}}}, "run_times": ["PBEsol relaxation, in the DFT code (128 atoms): 74 s on 32 vCPUs (Intel Xeon).", "PBEsol relaxation and search for lower states of the perfect supercell, in the DFT code (128 atoms): 64 s on 32 vCPUs (AMD EPYC).", "PBEsol relaxation and search for lower states, in the DFT code (128 atoms): 585 s on 32 vCPUs (Intel Xeon).", "PBEsol relaxations and searches for lower states under strain of the perfect supercell, in the DFT code, 3 runs (128 atoms): 137 to 483 s each on 32 vCPUs (AMD EPYC).", "PBEsol relaxations and searches for lower states under strain, in the DFT code, 3 runs (128 atoms): 539 to 2,631 s each on 32 vCPUs (AMD EPYC, Intel Xeon).", "r²SCAN relaxation and search for lower states of the perfect supercell, in the DFT code (128 atoms): 95 s on 32 vCPUs (AMD EPYC).", "r²SCAN relaxation and search for lower states, in the DFT code (128 atoms): 370 s on 32 vCPUs (AMD EPYC 9755).", "RPBE relaxation and search for lower states of the perfect supercell, in the DFT code (128 atoms): 60 s on 32 vCPUs (AMD EPYC).", "RPBE relaxation and search for lower states, in the DFT code (128 atoms): 181 s on 32 vCPUs (Intel Xeon)."]}